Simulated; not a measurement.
{"formula": "Ti3B2", "space_group": "P4/mbm", "property": "Raman spectrum", "method": {"name": "harmonic modes at Γ, from force constants by displacements in r²SCAN", "program": "The DFT code, with our own scripts for the modes and their symmetries", "known_error": "In our tests on 8 metals, half of 23 measured Raman lines were met within 2.1%, but three were 13 to 15% off."}, "notes": ["Only a few kinds of bond are examined in naming a mode's motion, so it may also stretch others.", "The lines' areas aren't calculated.", "Scattering by magnons is left out.", "The k-points can move a metal's low modes far: in our tests a denser mesh raised one by half in one metal, and made a large imaginary one real in another.", "The remaining notes are on the crystal's structure and ground state.", "r²SCAN can give a metal moments that are too large, or that the real one lacks, and can choose the wrong order."], "caution": "Some of these results are doubtful; see the notes after them.", "structure": {"cell": {"a": 6.048, "c": 3.235}, "sites": [["Ti", "2a", 0, 0, 0], ["Ti", "4h", 0.1791, 0.6791, 0.5], ["B", "4g", 0.3968, 0.8968, 0]], "relaxed_in": "r²SCAN", "starting_structure": "a calculated one from the Open Quantum Materials Database"}, "values": {"lines_allowed_by_symmetry": 8, "strongest_line_cm-1": null, "strongest_line_percent_of_area": null, "strongest_line_efficiency_1e-9_per_cm_per_sr": null, "total_efficiency_1e-9_per_cm_per_sr": null, "lines": [{"frequency_cm-1": 204, "symmetry": "B1g", "kinetic_energy_and_motion": "Ti 98%"}, {"frequency_cm-1": 235, "symmetry": "Eg", "kinetic_energy_and_motion": "Ti 100%"}, {"frequency_cm-1": 268, "symmetry": "A1g", "kinetic_energy_and_motion": "Ti 99%"}, {"frequency_cm-1": 290, "symmetry": "B2g", "kinetic_energy_and_motion": "Ti 100%"}, {"frequency_cm-1": 469, "symmetry": "Eg", "kinetic_energy_and_motion": "B 100%; turns B₂ groups"}, {"frequency_cm-1": 490, "symmetry": "B1g", "kinetic_energy_and_motion": "B 98%; turns B₂ groups"}, {"frequency_cm-1": 702, "symmetry": "A1g", "kinetic_energy_and_motion": "B 99%; stretches B–B"}, {"frequency_cm-1": 733, "symmetry": "B2g", "kinetic_energy_and_motion": "B 100%; stretches B–B"}], "optical_modes_by_where_symmetry_allows_them": {"Raman": "2A1g + 2B1g + 2B2g + 2Eg", "infrared": "2A2u + 5Eu", "neither Raman nor infrared": "A1u + 2A2g + 2B1u"}}, "ground_state": {"method": "r²SCAN", "program": "dft", "energy_above_hull_meV_per_atom": 77, "magnetic_order": "antiferromagnetic"}, "notes_on_the_results": {"notes": ["In r²SCAN the crystal has no gap, so any laser would be in resonance.", "A separate calculation of its harmonic spectrum, by frozen waves, found no imaginary mode at its own wavevectors."]}, "run_times": {"this_property": ["r²SCAN finite-difference Γ-point phonons with their ground state (20 atoms, 360 k-points, spin-polarised): 17 min on 16 vCPUs (Intel Xeon)."]}}